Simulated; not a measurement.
{"formula": "KYC8O8", "space_group": "P4/mcc", "property": "elastic stiffness", "method": {"name": "r²SCAN, from the stresses under strains of about 1% with the atoms relaxed, at 0 K", "program": "dft", "known_error": "In our tests of r²SCAN on semiconductors and insulators without moments, the bulk modulus was typically 6% from the measured one (167 crystals), and the shear modulus 4%, mostly too high (57)."}, "notes": ["The constants are the independent ones, in Voigt's notation, with x along a and y in the plane of a and b.", "The first three moduli are a polycrystal's, as Hill's means of Reuss's and Voigt's bounds, and they give the sound speeds and the Debye temperature. The hydrostatic bulk modulus is a single crystal's, in the limit of zero pressure. The minimum conductivity is Cahill's estimate of what vibrations alone would carry in the same solid fully disordered, at high temperature, and isn't the crystal's.", "An elastically stable crystal can still have unstable vibrations.", "The remaining notes are on the crystal's structure and ground state.", "The gap in r²SCAN is typically 20 to 30% too narrow, by our tests."], "values": {"bulk_modulus_GPa": 49.2, "shear_modulus_GPa": 32.6, "young_modulus_GPa": 80.2, "poisson_ratio": 0.23, "elastically_stable": true, "elastic_constants_GPa": {"C11": 70.7, "C12": 17.2, "C13": 42.3, "C33": 144, "C44": 43.6, "C66": 23.5}, "density_g_per_cm3": 2.63, "hydrostatic_bulk_modulus_GPa": 43.9, "bulk_modulus_bounds_GPa": [43.9, 54.4], "shear_modulus_bounds_GPa": [30.9, 34.4], "universal_anisotropy_index": 0.81, "bulk_over_shear_modulus": 1.51, "young_moduli_along_x_y_z_GPa": [57.9, 57.9, 104], "linear_compressibilities_along_x_y_z_per_TPa": [11.2, 11.2, 0.36], "longitudinal_sound_speed_km_per_s": 5.94, "transverse_sound_speed_km_per_s": 3.52, "mean_sound_speed_km_per_s": 3.9, "debye_temperature_K": 503, "minimum_lattice_thermal_conductivity_W_per_m_K": 1.4}, "structure": {"cell": {"a": 6.187, "c": 11.616}, "sites": [["K", "2a", 0, 0, 0.25], ["Y", "2c", 0.5, 0.5, 0.25], ["C", "16n", 0.098, 0.4341, 0.0631], ["O", "16n", 0.2148, 0.352, 0.1395]], "relaxed_in": "r²SCAN", "starting_structure": "a measured one from the Crystallography Open Database"}, "ground_state": {"method": "r²SCAN", "program": "dft", "energy_above_hull_meV_per_atom": 336, "magnetic_order": "none"}, "run_times": {"this_property": ["r²SCAN relaxation in a fixed cell for the elastic constants, 4 runs (36 atoms, 75 k-points): from 10 s (1 step) to 29 s (5 steps) on 16 vCPUs (AMD EPYC), summing to 84 s.", "r²SCAN relaxation in a fixed cell for the elastic constants (36 atoms, 75 k-points, 5 steps): 4 s on one H100 GPU.", "Together these used 22 vCPU-minutes and 4 s of an H100."]}}